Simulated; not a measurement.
{"formula": "La5Ti2O12", "space_group": "C2/m", "property": "surface energy and work function", "of": {"face": "(1 1 -2)", "terminations": ["TiO4, with O at 0.30 Å and 5 La at 0.82 Å beneath it as cut", "O, with O at 1.06 Å beneath it as cut"]}, "method": {"name": "r²SCAN on a slab", "program": "dft", "known_error": "In our r²SCAN tests on four faces of Fe and Ni, work functions were 0.25 to 1.0 eV too low, and Fe's mean surface energy matched measurement; other magnets' are untested."}, "notes": ["The slab was started in the crystal's magnetic order, and no other was tried at the face.", "The surface stress is rough: in our test on one face of a metal, it went from 0.8 to 1.9 N/m with the mesh and the thickness.", "The cut breaks 10.2 La–O (2.45 to 2.56 Å) and 4.5 Ti–O (1.94 to 2.07 Å) bonds per nm², for the two new faces together.", "The slab's two sides differ, so its energy and stress are their means, and any pair of numbers is in the order of the terminations.", "The slab is bare and stoichiometric. A learned potential (PET-OMat) chose its cut and starting positions, from which r²SCAN relaxed it, with its middle held. A reconstruction may have been missed, and no other thickness was tried.", "The remaining notes are on the crystal's structure and ground state.", "r²SCAN can give a metal moments that are too large, or that the real one lacks, and can choose the wrong order."], "caution": "Some of these results are doubtful; see the notes after them.", "structure": {"cell": {"a": 12.854, "b": 6.072, "c": 7.732, "beta": 107.27}, "sites": [["La", "2a", 0, 0, 0], ["La", "4i", 0.3054, 0, 0.6607], ["La", "4i", 0.3105, 0, 0.1463], ["Ti", "4h", 0, 0.2366, 0.5], ["O", "4i", 0.0016, 0, 0.6699], ["O", "4i", 0.4983, 0, 0.6699], ["O", "8j", 0.1554, 0.2481, 0.0789], ["O", "8j", 0.1567, 0.2635, 0.5775]], "relaxed_in": "r²SCAN", "starting_structure": "a calculated one from the Alexandria database", "slab": {"atoms": 76, "thickness_A": 13.0, "surface_cell": {"a": 7.11, "b": 12.43, "gamma": 90.7}}}, "values": {"mean_surface_energy_J_per_m2": 0.57, "work_function_eV": [5.28, 5.8], "mean_tensile_surface_stress_averaged_over_directions_N_per_m": 0.3, "outer_atoms_move_out_from_slab_middle_A": [{"O": {"least": -0.16, "greatest": 0.11}, "Ti": -0.42}, {"O": -1.6}]}, "ground_state": {"method": "r²SCAN", "program": "dft", "energy_above_hull_meV_per_atom": 72, "magnetic_order": "ferromagnetic", "kind_of_order_is_decided_in_this_method": false}, "notes_on_the_results": {"notes": ["Relaxing forms new O–O bonds of 1.43 Å.", "It moves O atoms by up to 2.1 Å, so the values are of a face that has rearranged, and may no longer end as it was cut.", "Another cut of this face gives 0.61 J/m².", "The remaining notes are on the crystal's structure and ground state.", "The magnetic order is undecided, since the lowest states are too close to rank with confidence.", "The crystal's carriers and moments are those of holes in its anions' p bands. A functional without exact exchange spreads such holes too far, and so can a hybrid on the same symmetric structure. A real crystal would probably trap them, on single anions or in bonds between two, and not be a magnetic metal."]}, "run_times": {"this_property": ["The learned potential PET-OMat, first guess at the structure, which DFT may not use (19 atoms): 8 s on 4 vCPUs (AMD EPYC).", "The learned potential PET-OMat, screening and relaxations of candidate slabs, 3 runs (at most 96 atoms): from 2.8 min (1 face) to 7.6 min (14 faces) on 16 vCPUs (AMD EPYC), summing to 14 min.", "r²SCAN relaxation in a fixed cell, 6 runs (spin-polarised, cell with vacuum): from 94 s (38 atoms, 36 k-points, 6 steps) to 10 min (76 atoms, 18 k-points, 9 steps) on 16 vCPUs (AMD EPYC), summing to 35 min.", "r²SCAN single point, 9 runs: from 64 s (19 atoms, 9×9×9 k-mesh, spin-polarised) to 8.0 min (76 atoms, 35 k-points, spin-polarised, cell with vacuum) on 16 vCPUs (AMD EPYC), summing to 31 min.", "r²SCAN single point (19 atoms, 800 k-points, spin-polarised): 7 s on one H100 GPU.", "r²SCAN single point with band energies, 2 runs (76 atoms, cell with vacuum): 2.1 min (45 k-points, bands at 14 k-points) and 8.7 min (35 k-points, bands at 17 k-points, spin-polarised) on 16 vCPUs (AMD EPYC).", "Together these used 24 vCPU-hours and 7 s of an H100.", "These runs were for 5 cuts of its faces together."]}}